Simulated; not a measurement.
{"formula": "HfTaN", "space_group": "C2/m", "property": "relaxed structure and formation energy", "method": {"name": "r²SCAN", "program": "dft", "known_error": "On compounds other than oxides and halides in our tests, it missed measured formation enthalpies by 0.06 eV per atom and volumes by 1.6% on average. Its competing phases and elements may have used any of our builds. Put on one zero, their energies agreed within 0.13 meV per atom in nine of ten, but about one magnetic run in fifty ended in another state."}, "notes": ["A learned potential took the relaxation's first steps, and DFT finished it. No distortion of lower symmetry was looked for, except any that an order of spins or orbitals brings, so the crystal may be unstable against one.", "The values with spin–orbit coupling rest on a further run, with no atom moved. All the others leave it out.", "The hull is built from a list of measured and predicted phases of these elements, in the same method. Most of those were relaxed by a learned potential and then loosely by DFT, which in a few left the potential's cell as it was.", "In our tests the cohesive energies of 22 transition metals missed by 0.4 eV per atom on average, and a compound carries its elements' errors in proportion.", "The states at the Fermi level are averaged over about 0.1 eV.", "The formation energy is relative to hcp Hf, bcc Ta and N₂ molecules."], "structure": {"cell": {"a": 11.385, "b": 3.132, "c": 5.452, "beta": 118.33}, "sites": [["Hf", "4i", 0.1214, 0, 0.4534], ["Ta", "4i", 0.3763, 0, 0.0412], ["N", "4i", 0.2496, 0, 0.2441]], "relaxed_in": "r²SCAN", "before_relaxation": {"source": "a calculated one from the Alexandria database", "space_group": "C2/m", "cell": {"a": 11.435, "b": 3.153, "c": 5.478, "beta": 118.49}, "sites": [["Hf", "4i", 0.1217, 0, 0.4524], ["Ta", "4i", 0.3752, 0, 0.0414], ["N", "4i", 0.2497, 0, 0.2459]]}}, "values": {"formation_energy_eV_per_atom": -1.206, "energy_above_hull_meV_per_atom": 76, "cohesive_energy_eV_per_atom": 7.58, "band_gap_eV": 0.0, "states_at_fermi_level_per_eV_per_atom": 0.19, "unenhanced_sommerfeld_coefficient_mJ_per_K2_per_mol_of_atoms": 0.44, "density_g_per_cm3": 14.5, "volume_Å3_per_atom": 14.26, "magnetic_order": "none", "formation_energy_with_spin_orbit_eV_per_atom": -1.211, "band_gap_with_spin_orbit_eV": 0.0, "states_at_fermi_level_with_spin_orbit_per_eV_per_atom": 0.18, "dimensions_of_bonding": 3, "is_polar": false, "nearest_neighbours_Å": {"Ta–N": 2.19, "Hf–N": 2.24}, "neighbours": {"Hf": "3 N at 2.24 Å, 5 Hf (1 at 3.04, 2 at 3.13 and 2 at 3.14 Å) and 7 Ta at 3.06 to 3.16 Å", "Ta": "3 N (2 at 2.19 and 1 at 2.20 Å), 7 Hf at 3.06 to 3.16 Å and 5 Ta (1 at 3.06, 2 at 3.11 and 2 at 3.13 Å)", "N": "3 Ta (2 at 2.19 and 1 at 2.20 Å) and 3 Hf at 2.24 Å [NTa₃Hf₃ octahedron]"}, "lowest_mixture_of_other_formulas": [{"formula": "HfN", "space_group": "P6_3/mmc", "share_of_atoms": 0.667, "formation_energy_eV_per_atom": -1.918, "structure_is_from": "OQMD"}, {"formula": "Ta", "space_group": "P-42_1m", "share_of_atoms": 0.333, "formation_energy_eV_per_atom": -0.01, "lies_below_the_elements_reference": true, "structure_is_from": "the Materials Project"}], "energy_above_that_mixture_meV_per_atom": 76}, "notes_on_the_results": {"notes": ["Through its 3 N, Hf shares edges with 2 Hf and 1 Ta, and corners with 2 Hf (Hf–N–Hf 89°) and 7 Ta. Through its 3 N, Ta shares edges with 1 Hf and 2 Ta, and corners with 7 Hf and 2 Ta (Ta–N–Ta 91°).", "Another structure of this formula, one from Alexandria in space group P4/nmm, lies 28 meV per atom below the crystal. That structure has a formation energy of −1.234 eV per atom and 14.1 Å³ per atom, and is listed with 6 atoms in its primitive cell. On its own mesh of k-points, that structure's gap is zero in r²SCAN.", "The HfN in the mixture lies 39 meV per atom below a measured form, which is in space group Fm-3m (COD 1539063).", "No lower state came from starting with parallel spins.", "Its electrons could fill whole bands, but these overlap the next by at least 1.01 eV."]}, "run_times": {"relaxation_and_ground_state": ["The learned potential PET-MAD, first guess at the structure, which DFT may not use (6 atoms): 12 s on 4 vCPUs (Intel Xeon).", "r²SCAN single point, 5 runs (6 atoms): from 8 s (384 k-points, light settings) to 25 s (1,125 k-points) on 4 vCPUs (AMD EPYC), summing to 72 s.", "r²SCAN relaxation (6 atoms, 480 k-points, 6 steps): 14 s on 16 vCPUs (AMD EPYC).", "r²SCAN single point with band energies (6 atoms, 512 k-points, bands at 798 k-points): 12 s on 16 vCPUs (AMD EPYC).", "r²SCAN single point with density of states (6 atoms, 243 k-points, 1,944-point k-mesh for the density of states): 9 s on 16 vCPUs (AMD EPYC).", "r²SCAN+SOC single point with density of states (6 atoms, 243 k-points, 1,944-point k-mesh for the density of states): 26 s on 16 vCPUs (AMD EPYC).", "Together these used 22 vCPU-minutes."]}}